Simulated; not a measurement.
{"material": "amorphous Sb₃₇Ge₃₁Te₂₇Se₅", "family": "selector and phase-change alloys", "design": {"base": "Sb", "second": "Te", "second_percent": 27, "third": "Ge", "third_percent": 31, "fourth": "Se", "fourth_percent": 5}, "nominal_atomic_percent": {"Ge": 31.0, "Sb": 37.0, "Se": 5.0, "Te": 27.0}, "method": "One cell of this glass, which learned potentials quenched from the melt and DFT then relaxed. One cell's values scatter about the glass's. The melts were cooled under a load, which was chosen to bring six trial glasses near their measured densities. So fast a quench leaves more disorder than a real glass has, and the composition may really crystallise or unmix. VASP then calculated the cells in r²SCAN+rVV10 at one k-point, without spin. A cell counts as relaxed if no force is over 0.15 eV/Å. A learned potential proposes how the ions follow a strain or a field, and directions in which it slides are pinned. That can leave one cell's modulus a fifth too high. The moduli are Voigt's averages, an upper bound. Neighbours are counted within 0.4 Å of the sum of their covalent radii but not across four-membered rings, and their means are over the atoms. The mean bond length averages each kind of bond's median. The formation energy is from the elements' crystals and molecules, whose runs had their own cutoff and k-meshes, with no correction. The electrons' responses are plain r²SCAN's. The spectrum is of independent electrons on a finer mesh, with the empty bands raised by HSE06's shift. Tauc's line is fitted where α is 100,000 to 400,000 per cm. The index is at 1550 nm, from that spectrum alone. The index leaves out the defects' absorption, below the Tauc gap or under 0.25 eV in r²SCAN. A nearly gapless cell's index can be a fifth from the others'.", "check_against_measurements": {"summary": "Against measurements on chalcogenide films and glasses, this method's mean error, and its root-mean-square error in a change, were: density 3% low and 4% (32 cases, and 1 with no value); Young's modulus 14% low and 20% (32 cases); index 7% high and 11% (18 cases); dielectric constant κ 4% high and 24% (8 cases, and 2 with no value); Tauc gap 22% low and 29% (27 cases). Over amorphous materials of all sorts, they were 1% high and 2% for 50 bond lengths, and 1% high and 13% for 53 coordination numbers. Between like materials the Tauc gap did no better than predicting no change. There were too few cases to judge dielectric constant κ. No formation energy or thermal conductivity was compared.", "properties": {"density": {"bar": "met", "least_change_taken_as_resolved": "10%"}, "Young's modulus": {"bar": "missed, with an error in a change of 20%, against a bar of 13% and 44% for predicting no change", "least_change_taken_as_resolved": "22%"}, "refractive index": {"bar": "missed, with an error in a change of 11%, against a bar of 3.5% and 22% for predicting no change", "least_change_taken_as_resolved": "13%"}, "mean bond length": {"bar": "missed, with an error in a change of 2.7% among films, against a bar of 2% and 22% for predicting no change", "least_change_taken_as_resolved": "4%"}, "mean coordination number": {"bar": "missed, with an error in a change of 13% (15% among films), against a bar of 10% and 69% for predicting no change", "least_change_taken_as_resolved": "17%"}}, "failed": {"Tauc gap, between like materials": "an error in a change of 29%, against a bar of 9% and 24% for predicting no change"}}, "atoms_in_the_cell": {"Ge": 32, "Sb": 38, "Se": 5, "Te": 28}, "density_g_per_cm3": 5.626, "youngs_modulus_gpa": 28.858, "mean_coordination": 3.068, "mean_bond_length_angstrom": 2.734, "formation_energy_ev_per_atom": 0.075, "refractive_index": 4.742, "tauc_gap_ev": 0.483, "bulk_modulus_gpa": 20.925, "shear_modulus_gpa": 11.36, "hse06_gap_between_levels_at_gamma_ev": 0.307, "failures": ["It gave no response to a field. Its gap in r²SCAN is under 0.25 eV, which is too narrow for a finite field."], "structure_from_the_learned_potential": {"cubic_cell_side_angstrom": 14.621, "positions_angstrom": {"Ge": [[4.074, 7.144, 10.729], [13.932, 3.605, 0.812], [12.236, 2.883, 9.941], [8.764, 7.208, 0.326], [10.616, 6.296, 9.02], [10.367, 8.029, 10.765], [6.688, 9.576, 4.053], [14.201, 5.681, 11.725], [12.568, 0.032, 14.465], [11.45, 3.749, 0.8], [7.876, 8.316, 10.241], [10.167, 4.113, 9.984], [1.019, 9.46, 5.995], [6.761, 10.396, 6.437], [12.015, 7.07, 12.411], [8.603, 6.398, 2.656], [2.75, 13.333, 11.184], [3.193, 2.852, 11.273], [0.999, 9.403, 9.176], [6.104, 3.03, 6.99], [11.68, 7.331, 5.811], [2.738, 1.355, 5.19], [13.873, 14.166, 3.191], [3.631, 7.339, 4.427], [4.783, 10.994, 7.768], [6.657, 7.601, 13.77], [6.692, 4.6, 11.564], [10.569, 1.466, 0.371], [8.877, 1.84, 13.223], [6.502, 5.547, 3.743], [2.137, 11.355, 2.509], [9.032, 4.006, 12.116]], "Sb": [[9.178, 13.16, 13.407], [10.435, 11.605, 4.973], [0.47, 6.361, 3.017], [12.564, 8.78, 14.404], [10.665, 3.44, 6.257], [14.439, 3.622, 3.445], [9.46, 6.111, 6.627], [12.296, 7.086, 3.161], [8.561, 0.202, 11.133], [8.758, 12.104, 9.087], [5.035, 5.507, 13.425], [9.296, 10.542, 12.346], [2.84, 12.718, 7.004], [8.973, 2.457, 8.352], [3.927, 14.054, 0.284], [2.97, 10.38, 13.627], [12.377, 9.845, 6.395], [0.26, 1.424, 14.156], [11.804, 13.836, 6.127], [1.48, 0.292, 1.894], [14.453, 12.85, 5.405], [9.733, 12.502, 2.217], [9.876, 9.632, 0.413], [13.299, 3.589, 7.56], [4.352, 5.914, 2.177], [9.48, 0.733, 2.7], [8.695, 9.467, 7.966], [13.624, 10.633, 12.335], [4.349, 0.167, 8.525], [11.987, 1.258, 4.042], [8.027, 12.75, 6.151], [6.292, 1.886, 14.043], [10.378, 5.518, 13.747], [12.424, 9.529, 9.846], [10.636, 4.68, 3.172], [6.547, 9.715, 12.112], [10.937, 0.587, 9.48], [2.508, 2.76, 2.946]], "Se": [[6.471, 0.525, 7.074], [4.294, 11.67, 1.266], [6.674, 4.415, 0.54], [13.37, 3.313, 11.969], [3.556, 2.632, 7.024]], "Te": [[2.428, 5.072, 10.068], [5.665, 12.282, 9.816], [9.276, 8.658, 3.875], [11.683, 12.08, 9.003], [12.913, 12.557, 1.4], [1.449, 9.212, 1.016], [3.419, 10.0, 4.556], [1.55, 1.06, 10.357], [0.503, 0.78, 6.452], [1.394, 6.692, 5.748], [7.052, 3.12, 4.421], [12.044, 13.332, 12.293], [13.149, 6.38, 8.126], [5.696, 2.399, 10.518], [6.124, 13.598, 13.062], [1.021, 12.115, 9.417], [3.574, 8.672, 8.39], [13.887, 9.894, 3.932], [1.247, 8.628, 11.814], [5.667, 0.926, 2.018], [5.425, 8.423, 1.305], [3.197, 2.757, 13.857], [6.534, 6.156, 9.46], [0.434, 5.687, 14.326], [1.27, 12.664, 13.403], [7.055, 12.183, 3.175], [3.982, 13.824, 4.487], [5.729, 6.845, 5.907]]}}, "structure_relaxed_by_dft": {"cubic_cell_side_angstrom": 14.771, "positions_angstrom": {"Ge": [[4.333, 7.133, 10.593], [13.95, 3.607, 0.979], [12.235, 2.815, 10.304], [8.835, 7.295, 0.318], [10.814, 6.27, 9.138], [10.551, 8.078, 10.838], [6.691, 9.718, 4.118], [14.216, 5.64, 11.963], [12.63, 0.12, 14.698], [11.456, 3.762, 0.88], [8.049, 8.38, 10.325], [10.197, 4.113, 10.151], [1.183, 9.549, 6.082], [6.914, 10.638, 6.451], [12.105, 7.091, 12.564], [8.627, 6.452, 2.656], [2.854, 13.563, 11.29], [3.226, 3.037, 11.182], [1.128, 9.569, 9.31], [6.161, 3.08, 7.038], [11.269, 7.636, 5.38], [2.85, 1.33, 5.192], [13.98, 14.236, 3.308], [3.621, 7.393, 4.406], [4.919, 11.194, 7.775], [6.746, 7.693, 13.841], [6.733, 4.675, 11.648], [10.566, 1.479, 0.479], [8.823, 1.839, 13.453], [6.527, 5.631, 3.806], [2.016, 11.526, 2.642], [9.035, 4.026, 12.302]], "Sb": [[9.478, 13.253, 13.406], [10.67, 11.877, 5.216], [0.397, 6.415, 3.078], [12.679, 8.861, 14.492], [11.135, 3.373, 6.493], [14.606, 3.671, 3.63], [9.727, 5.911, 6.735], [12.334, 7.068, 2.952], [8.561, 0.271, 11.312], [8.989, 12.204, 9.153], [4.949, 5.719, 13.342], [9.471, 10.558, 12.428], [2.949, 12.894, 7.009], [9.159, 2.433, 8.359], [3.78, 14.234, 0.318], [3.05, 10.418, 13.879], [12.497, 9.842, 6.41], [0.188, 1.466, 14.406], [12.068, 14.123, 6.322], [1.401, 0.334, 1.988], [14.632, 12.92, 5.507], [9.959, 12.502, 2.394], [10.013, 9.728, 0.373], [13.609, 3.495, 8.076], [4.468, 5.948, 2.07], [9.567, 0.576, 2.825], [8.788, 9.581, 8.042], [13.838, 10.562, 12.379], [4.471, 0.151, 8.597], [12.072, 1.228, 4.061], [8.273, 12.995, 6.356], [6.145, 1.876, 14.064], [10.451, 5.537, 13.918], [12.681, 9.47, 9.886], [10.649, 4.72, 3.229], [6.706, 9.804, 12.177], [10.949, 0.537, 9.692], [2.505, 2.779, 2.983]], "Se": [[6.576, 0.587, 7.152], [4.137, 11.863, 1.315], [6.437, 4.577, 0.44], [13.309, 3.297, 12.356], [3.613, 2.624, 7.053]], "Te": [[2.624, 5.203, 9.777], [5.823, 12.459, 9.853], [9.324, 8.747, 3.838], [11.985, 12.071, 9.084], [13.116, 12.722, 1.366], [1.343, 9.398, 1.071], [3.493, 10.098, 4.534], [1.619, 1.121, 10.424], [0.629, 0.728, 6.47], [1.421, 6.786, 5.873], [7.079, 3.191, 4.429], [12.172, 13.574, 12.478], [13.418, 6.231, 8.722], [5.772, 2.451, 10.595], [5.73, 13.872, 13.026], [1.113, 12.254, 9.515], [3.673, 8.867, 8.426], [14.055, 9.943, 4.04], [1.269, 8.696, 11.956], [5.685, 0.924, 1.923], [5.367, 8.548, 1.166], [3.073, 3.258, 13.732], [6.791, 6.165, 9.462], [0.211, 5.766, 14.717], [1.413, 12.807, 13.477], [7.216, 12.232, 3.11], [4.158, 13.948, 4.543], [5.713, 6.913, 5.949]]}}, "run_times": ["melt and quench on a learned NEP in LAMMPS, and an anneal on PET-MAD-S 1.6, 6 runs (97 to 103 atoms): 904 to 1,004 s each on 4 vCPUs (AMD EPYC).", "r²SCAN+rVV10 relaxation in VASP, 6 runs (97 to 103 atoms): 517 to 1,790 s each on 16 vCPUs (AMD EPYC, Intel Xeon).", "a step, with no result, 4 runs: 65 to 156 s each on 16 vCPUs (AMD EPYC, Intel Xeon).", "r²SCAN+rVV10 elastic constants in VASP, 6 runs (97 to 103 atoms): 533 to 1,648 s each on 16 vCPUs (AMD EPYC, Intel Xeon).", "HSE06 levels in VASP, 4 runs (97 to 103 atoms): 169 to 218 s each on 16 vCPUs (AMD EPYC, Intel Xeon).", "r²SCAN optical spectrum in VASP, 4 runs (97 to 103 atoms): 488 to 692 s each on 16 vCPUs (AMD EPYC, Intel Xeon)."]}